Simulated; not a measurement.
{"formula": "GdBiO3", "space_group": "R-3", "property": "Bader charges", "method": {"name": "r²SCAN, with Bader's analysis of the density", "program": "our DFT code", "known_error": "In our tests on over 100 crystals, our DFT code's and VASP's mean charges of an element differed by 0.01 e in the median, and by about 0.3 e at most, in perchlorates, where our DFT code's match a calculation with all the electrons."}, "notes": ["A Bader charge is not an oxidation state: in a salt it's usually smaller, and in an alloy it also counts how the atoms share the space.", "Our own script averages the atoms' charges, and gives any maximum of the density on a bond between two like atoms of a non-metal or metalloid to those atoms.", "The values leave out spin–orbit coupling.", "The remaining notes are on the crystal's structure and ground state.", "With spin–orbit coupling a gap in r²SCAN is usually too narrow, so it needn't be nearer the real one than the gap without.", "r²SCAN can choose the wrong magnetic order, or give one to a crystal that really has none."], "values": {"mean_charges_e": {"Gd": 2.14, "Bi": 1.88, "O": -1.34}, "mean_basin_volumes_Å3": {"Gd": 15.4, "Bi": 19.8, "O": 14.7}}, "structure": {"cell": {"a": 6.103, "c": 14.778}, "sites": [["Gd", "6c", 0, 0, 0.1365], ["Bi", "6c", 0, 0, 0.3562], ["O", "18f", 0.0405, 0.2867, 0.7454]], "relaxed_in": "r²SCAN", "starting_structure": "a calculated one from the Alexandria database"}, "ground_state": {"method": "r²SCAN", "program": "our DFT code", "energy_above_hull_meV_per_atom": 81, "magnetic_order": "antiferromagnetic"}, "notes_on_the_results": {"notes": ["The remaining notes are on the crystal's structure and ground state.", "Without spin–orbit coupling, a wide gap in r²SCAN of an oxide of Bi is typically within about 10% of the measured edge of absorption."]}, "run_times": {"this_property": ["Our DFT code, r²SCAN single point with Bader charges (10 atoms, 6×6×6 k-mesh, spin-polarised): 56 s on 4 vCPUs (AMD EPYC)."]}}